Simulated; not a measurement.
{"formula": "CsCoCl3·2H2O", "space_group": "Pcca", "property": "altermagnetism and spin splitting", "method": {"name": "r²SCAN+U (U = 2.3 eV on Co)", "program": "dft", "known_error": "Its classing of a given order agreed with a second analysis for all 137 antiferromagnets in our tests, so it is as sure as the calculated order and structure."}, "notes": ["The remaining notes are on the crystal's structure and ground state.", "In our tests on five chlorides and bromides, the gap in r²SCAN with a U was up to 1.5 eV too narrow.", "r²SCAN+U can choose the wrong magnetic order, or give one to a crystal that really has none."], "caution": "Some of these results are doubtful; see the notes after them.", "structure": {"cell": {"a": 8.841, "b": 7.208, "c": 11.461}, "sites": [["Cs", "4d", 0.25, 0, 0.1476], ["Co", "4c", 0, 0.4779, 0.25], ["O", "8f", 0.0653, 0.3097, 0.8652], ["H", "8f", 0.0201, 0.3162, 0.9429], ["H", "8f", 0.1748, 0.3025, 0.8777], ["Cl", "4e", 0.25, 0.5, 0.1521], ["Cl", "8f", 0.0868, 0.241, 0.389]], "relaxed_in": "r²SCAN+U (U = 2.3 eV on Co)", "starting_structure": "a calculated one from the Materials Cloud three-dimensional crystals database, as copied in the data set Massive Atomic Diversity"}, "values": {"is_altermagnet": false, "largest_spin_moment_within_a_sphere_μB": 2.61, "best_other_order_less_best_altermagnet_meV_per_magnetic_atom": 0.0}, "measured": ["Measured: ordered moment 2.5 μB (for Co, neutron scattering)."], "ground_state": {"method": "r²SCAN+U", "program": "dft", "energy_above_hull_meV_per_atom": 0, "magnetic_order": "antiferromagnetic"}, "notes_on_the_results": {"notes": ["In the calculated order, spins are opposed in all of the Co–Co pairs at 4.43 Å and in all at 5.74 Å. The real crystal's pattern can be another.", "It isn't an altermagnet, since an inversion takes one spin's atoms to the other's, which makes the two spins' bands the same at every k-point. Of the orders that were searched, the best altermagnet lies within 0.5 meV per Co of it, which is too close to rank. That compares the best order of each sort on the structure and k-points of the search's rougher runs, and so leaves out what each gains by relaxing."]}}